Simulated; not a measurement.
{"formula": "LaZnPO", "space_group": "R-3m", "property": "refractive index and optical absorption", "method": {"name": "r²SCAN by independent particles, moved to HSE06's gap, without excitons, local fields, phonons or spin–orbit coupling", "program": "dft", "known_error": "In our tests on 54 crystals with direct gaps over 1.2 eV, it missed the refractive index measured below the gap by 3% on average, while Abbe numbers were about a quarter too high, and absorption near the edge was often only half the measured."}, "notes": ["r²SCAN misplaces the f levels of La, so the transitions from or to them are unreliable.", "The onsets share the error of HSE06's gap. In our tests on 150 semiconductors to which it gave 1 to 4 eV, HSE06 missed the measured gap by 0.3 eV on average, and was up to about 1 eV too narrow in ionic ones.", "Coordinates of k are in the reciprocal axes of the conventional cell.", "The remaining notes are on the crystal's structure and ground state.", "The gap in r²SCAN is typically 20 to 30% too narrow, by our tests."], "caution": "Some of these results are doubtful; see the notes after them.", "structure": {"cell": {"a": 4.029, "c": 31.559}, "sites": [["La", "6c", 0, 0, 0.1179], ["Zn", "6c", 0, 0, 0.3042], ["P", "6c", 0, 0, 0.3842], ["O", "6c", 0, 0, 0.1948]], "relaxed_in": "r²SCAN", "starting_structure": "a calculated one from the Alexandria database"}, "values": {"refractive_index_at_long_wavelengths": 2.78, "electronic_permittivity": 7.7, "refractive_index_at_589_nm": 3.06, "refractive_index_at_589_nm_by_polarisation": {"across c": 3.07, "along c": 3.05}, "birefringence_at_long_wavelengths": 0.005, "birefringence_at_589_nm": 0.014, "abbe_number": null, "onset_of_direct_absorption_at_1_per_μm_eV": 2.45, "onset_above_band_gap_eV": 0.5, "onset_of_direct_absorption_at_10_per_μm_eV": 2.89, "direct_absorption_at_589_nm_per_μm": 0.025, "efficiency_of_an_ideal_solar_cell_0.5_μm_thick_by_direct_absorption_percent": 11.4}, "ground_state": {"method": "r²SCAN", "program": "dft", "energy_above_hull_meV_per_atom": 0, "magnetic_order": "none"}, "notes_on_the_results": {"notes": ["Every transition is moved up by 0.51 eV, which makes the least direct gap 1.95 eV, as in HSE06. That is also its band gap.", "The transition across r²SCAN's least direct gap, at the zone-boundary point k = (0, 0, 1.5), is forbidden or nearly so: its Kane energy 2|p|²/m is under 0.01 eV. The first transition at that point whose mean Kane energy is 1 eV or more lies 0.60 eV higher.", "Direct absorption that is under 1 per μm, but can still matter in a thick piece, begins at the least direct gap of 1.95 eV.", "Some polarisation reaches 1 per μm at 2.39 eV, and at 2.74 eV all of them do, a spread of 0.35 eV. By axis, it is first reached at 2.39 eV across c and 2.74 eV along c.", "Up to 9 eV, the mean ε₂, smoothed by 0.1 eV, has peaks of 13 at 4.5 eV and 11 at 6.2 eV.", "Light of 589 nm lies above the direct gap, so the index there is the real part of a complex one, which we haven't tested and which can change fast with the wavelength. The mean index rises by 0.3090 from 656 to 486 nm, for an Abbe number of 6.7, which doesn't count, since the crystal absorbs at or near those wavelengths.", "Sunlight (AM1.5G) offers 15.7 mA/cm² above the band gap of 1.95 eV, of which a film 500 nm thick on a mirror, with no reflection at its front, absorbs 7.6. With only the radiative loss of a perfect absorber with that gap, a film's efficiency would be 11.4%."]}, "run_times": {"this_property": ["HSE06 single point with band energies (8 atoms, 98 k-points, bands at 3 k-points): 18 s on 16 vCPUs (AMD EPYC).", "r²SCAN single point with independent-particle optics (8 atoms, 121 k-points, 88 bands, k·p interpolation between the k-points): 37 s on 4 vCPUs (AMD EPYC).", "r²SCAN single point with independent-particle optics (8 atoms, 121 k-points, 1 k-point for the optics, 36 empty bands): 8 s on 4 vCPUs (AMD EPYC).", "Together these used 7.8 vCPU-minutes."]}}